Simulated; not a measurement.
{"material": "Cr₃Si on BAs(001)", "family": "semiconductors under one contact", "design": {"semiconductor": "BAs", "face": "(001)", "contact": "Cr3Si"}, "name": "Cr₃Si on BAs(001)", "semiconductor": "BAs", "semiconductor_face": "(001)", "contact": "Cr3Si", "contact_structure": "A15", "contact_space_group": "Pm-3n", "spin": "none, so any magnetic order is left out", "terminating_element": null, "segregated_element": null, "method": "Periodic cells of alternating semiconductor and contact, each with two interfaces and its own orientation of the contact, which takes the strain. The learned potential PET-MAD chose each cell's endings and arrangement. Our DFT code then relaxed all but the semiconductor's middle in r²SCAN (PAW, 480 eV). A barrier joins r²SCAN's Fermi level to the bulk's HSE06 band edges through the electrostatic potential in that middle, with spin–orbit coupling in the valence edge. It and the interface energy are means of the cell's two interfaces. The interface energy is against the bulk semiconductor and the strained contact, whose strain energy is the learned potential's, at the chemical potentials given, which are in the middle of any range that is left free, and against the pure element for any added atoms. That with no reservoir has each cell at the potentials that favour it least, of those that the two crystals allow. A relaxation has settled once its forces are under 0.12 eV/Å and the next step promises under 0.03 eV, or once they are under 0.35 eV/Å and two steps have gained under 0.03 eV.", "check_against_measurements": {"summary": "The calculated electron barriers were compared with 84 published values, for cleanly laid metals and a few silicides on 16 semiconductors, and their difference between two semiconductors under one contact was 0.42 eV off (root mean square), or 0.38 eV without two partly finished cases. Diamond, SiC, GaN and ZnO were then set aside, as their barriers had been 0.6 to 1.2 eV off in separate checks of changing the contact, and on the other eleven it was 0.30 eV off, against 0.58 eV for predicting none, with barriers that were 0.16 eV too low on average, and nearly 0.4 eV on ZnS, ZnTe and CdTe. The difference between two contacts on one III–V crystal was worse than predicting none, and so was that between two nitrides or other such compounds on Si or Ge. On Ge, counting a later comparison, six of the seven contacts that were calculated under 0.35 eV measure 0.49 to 0.60. The ordered alloys, InAs, GaSb, AlSb, AlP, BP, BAs, BeTe, CdSe, the polar faces of CdS, compound contacts on any of these but Si and Ge, hole barriers, interface energies and the effect of changing the face are unchecked.", "properties": {"electron barrier": {"bar": "missed, with an error in a change of 0.42 eV, against a bar of 0.40 and 1.50 for predicting no change, once two partly finished cases are counted", "least_change_taken_as_resolved": "0.45 eV"}}, "failed": {"a barrier's change between two contacts on one III–V crystal": "an error in a change of 0.22 eV, against a bar of 0.40 and 0.17 for predicting no change", "a barrier's change between two nitrides or other such compounds on Si or Ge": "an error in a change of 0.36 eV, against a bar of 0.40 and 0.26 for predicting no change"}}, "notes": ["with one cell, the barrier is that of the arrangement found, and another search could give a different one", "arsenic's chemical potential is against its layers as r²SCAN relaxed them, which lie much further apart than in grey arsenic", "every interface is clean and at 0 K; the search lets the outer 3 to 4 Å of each crystal mix, which for a reactive metal can take up most or all of the contact, as that may be only 11 Å thick", "the search is short and can miss the lowest arrangement, and the barriers have no image lowering or band bending", "the k-mesh is shifted to leave out the zone's centre, so states at a band's very edge aren't sampled; a negative barrier means that the Fermi level lies in the band, and its size is rough", "VASP supplied the band edges' small steps from the k-mesh to the true extrema, and the spin–orbit shift"], "caution": "Some of these results are doubtful; see the notes after them.", "electron_barrier_eV": 1.19, "hole_barrier_eV": 0.57, "hse06_band_gap_eV": 1.76, "interface_energy_J_per_m2": 1.73, "interface_energy_with_no_reservoir_J_per_m2": 1.92, "values_are": "means over the cells", "cells_without_a_result": 0, "barrier_standard_error_eV": 0.14, "barrier_standard_error_is": "from the 0.14 eV by which such a contact's cells usually scatter", "chemical_potentials_against_the_elements_eV": {"B": -0.1, "As": -0.1, "Cr": -0.23, "Si": -0.7}, "cells": [{"contact_face": "(100)", "contact_strains_percent": [6.9, 6.9], "area_angstrom2": 45.8, "formula": "As36B30Cr44Si14", "electron_barrier_eV": 1.19, "hole_barrier_eV": 0.57, "interface_energy_J_per_m2": 1.73, "rough_electron_barriers_at_the_semiconductors_upper_and_lower_faces_from_the_field_in_its_middle_eV": [1.11, 1.26], "k_mesh": [4, 4, 1], "largest_force_eV_per_angstrom": 0.097, "relaxation_settled": true, "thickest_mixed_layer_angstrom": 0.2, "contact_atoms": 58, "contact_atoms_over_3.6_angstrom_from_the_semiconductors": 38, "structure_from_the_learned_potential": {"lattice_angstrom": [[6.769, 0.0, 0.0], [0.0, 6.769, 0.0], [1.835, -1.648, 35.93]], "species": ["Cr", "Cr", "Cr", "Cr", "Si", "Si", "Cr", "Cr", "Si", "Si", "Cr", "Cr", "Cr", "Cr", "As", "As", "Cr", "As", "As", "Cr", "B", "B", "B", "As", "As", "As", "As", "B", "B", "B", "B", "As", "As", "As", "As", "B", "B", "B", "B", "As", "As", "As", "As", "B", "B", "B", "B", "As", "As", "As", "As", "B", "B", "B", "B", "As", "As", "As", "As", "B", "B", "B", "B", "As", "As", "As", "As", "B", "B", "B", "B", "As", "As", "As", "As", "B", "B", "B", "As", "Cr", "As", "Cr", "As", "As", "Cr", "Cr", "Cr", "Si", "Cr", "Si", "Cr", "Cr", "Si", "Si", "Cr", "Cr", "Cr", "Cr", "Cr", "Cr", "Si", "Si", "Cr", "Cr", "Cr", "Cr", "Cr", "Cr", "Cr", "Cr", "Si", "Si", "Cr", "Cr", "Cr", "Cr", "Si", "Si", "Cr", "Cr", "Cr", "Cr", "Cr", "Cr"], "cartesian_positions_angstrom": [[4.988, 6.63, -13.145], [1.576, 3.282, -13.1], [6.756, 1.649, -13.096], [3.364, 5.046, -13.094], [5.885, 4.147, -13.074], [2.49, 0.76, -13.062], [4.15, 2.468, -11.974], [0.77, 5.898, -11.911], [5.791, 0.765, -11.077], [2.467, 4.184, -11.054], [4.974, 5.107, -11.056], [1.592, 1.686, -11.004], [6.762, 3.299, -10.941], [3.36, 6.746, -10.897], [6.61, 5.082, -9.16], [3.383, 1.726, -9.105], [1.672, 6.62, -9.076], [3.508, 5.102, -8.97], [6.741, 1.711, -8.973], [1.671, 3.515, -8.967], [5.038, 1.708, -7.776], [1.727, 1.664, -7.765], [5.112, 5.081, -7.711], [5.072, 0.015, -6.587], [5.082, 3.384, -6.578], [1.689, 6.733, -6.59], [1.699, 3.41, -6.56], [3.386, 3.385, -5.384], [3.378, 6.771, -5.397], [0.004, 3.37, -5.383], [0.001, 6.783, -5.396], [3.384, 5.081, -4.188], [3.386, 1.692, -4.187], [0.001, 5.08, -4.194], [0.001, 1.69, -4.181], [5.077, 1.692, -2.992], [5.077, 5.077, -2.992], [1.692, 1.692, -2.992], [1.692, 5.077, -2.992], [5.077, 3.384, -1.795], [5.077, 6.769, -1.795], [1.692, 3.384, -1.795], [1.692, 6.769, -1.795], [0.0, 6.769, -0.598], [0.0, 3.384, -0.598], [3.384, 6.769, -0.598], [3.384, 3.384, -0.598], [0.0, 1.692, 0.598], [0.0, 5.077, 0.598], [3.384, 1.692, 0.598], [3.384, 5.077, 0.598], [1.692, 5.077, 1.795], [1.692, 1.692, 1.795], [5.077, 5.077, 1.795], [5.077, 1.692, 1.795], [1.692, 6.769, 2.992], [1.692, 3.384, 2.992], [5.077, 6.769, 2.992], [5.077, 3.384, 2.992], [3.386, 3.382, 4.19], [3.385, 6.766, 4.187], [-0.003, 3.383, 4.187], [-0.002, 6.77, 4.187], [3.388, 5.079, 5.389], [3.387, 1.684, 5.383], [-0.006, 5.078, 5.374], [-0.003, 1.692, 5.384], [1.676, 5.076, 6.573], [1.692, 1.687, 6.58], [5.074, 1.685, 6.593], [5.088, 5.082, 6.595], [1.721, 6.76, 7.755], [1.686, 3.384, 7.763], [5.079, 3.384, 7.774], [5.061, 0.002, 7.799], [3.375, 3.417, 8.922], [0.004, 3.327, 8.929], [0.008, 0.009, 8.996], [3.347, 1.795, 10.134], [1.876, 6.734, 10.161], [6.732, 4.993, 10.169], [4.911, 0.009, 10.267], [0.006, 1.716, 10.308], [3.394, 4.939, 10.317], [5.13, 5.014, 12.096], [1.771, 1.627, 12.111], [3.398, 0.009, 12.194], [4.318, 2.574, 12.185], [6.748, 3.406, 12.21], [0.966, 5.941, 12.234], [5.976, 0.84, 13.049], [2.638, 4.233, 13.126], [0.947, 2.509, 14.235], [4.343, 5.897, 14.242], [3.445, 1.642, 14.246], [0.055, 5.018, 14.257], [5.226, 3.39, 14.276], [1.815, 0.051, 14.288], [2.614, 4.218, 15.187], [5.992, 0.831, 15.179], [4.303, 2.523, 16.392], [0.92, 5.907, 16.392], [3.442, 0.012, 16.386], [0.053, 3.394, 16.379], [1.79, 1.656, 16.398], [5.178, 5.045, 16.4], [2.617, 4.219, 17.562], [6.0, 0.834, 17.553], [5.174, 3.403, 18.544], [1.793, 0.019, 18.542], [0.918, 2.534, 18.545], [4.303, 5.918, 18.546], [3.436, 1.661, 18.551], [0.051, 5.045, 18.549], [2.615, 4.218, 19.539], [5.998, 0.833, 19.53], [4.314, 2.529, 20.705], [0.93, 5.926, 20.694], [3.442, 0.006, 20.712], [0.063, 3.4, 20.712], [1.797, 1.666, 20.697], [5.171, 5.046, 20.695], [2.622, 4.226, 21.907], [5.998, 0.836, 21.909]]}, "structure_relaxed_in_r2scan": {"lattice_angstrom": [[6.769, 0.0, 0.0], [0.0, 6.769, 0.0], [1.843, -1.561, 36.054]], "species": ["Cr", "Cr", "Cr", "Cr", "Si", "Si", "Cr", "Cr", "Si", "Si", "Cr", "Cr", "Cr", "Cr", "As", "As", "Cr", "As", "As", "Cr", "B", "B", "B", "As", "As", "As", "As", "B", "B", "B", "B", "As", "As", "As", "As", "B", "B", "B", "B", "As", "As", "As", "As", "B", "B", "B", "B", "As", "As", "As", "As", "B", "B", "B", "B", "As", "As", "As", "As", "B", "B", "B", "B", "As", "As", "As", "As", "B", "B", "B", "B", "As", "As", "As", "As", "B", "B", "B", "As", "Cr", "As", "Cr", "As", "As", "Cr", "Cr", "Cr", "Si", "Cr", "Si", "Cr", "Cr", "Si", "Si", "Cr", "Cr", "Cr", "Cr", "Cr", "Cr", "Si", "Si", "Cr", "Cr", "Cr", "Cr", "Cr", "Cr", "Cr", "Cr", "Si", "Si", "Cr", "Cr", "Cr", "Cr", "Si", "Si", "Cr", "Cr", "Cr", "Cr", "Cr", "Cr"], "cartesian_positions_angstrom": [[4.991, 6.636, -13.196], [1.578, 3.27, -13.145], [6.72, 1.624, -13.141], [3.353, 5.013, -13.15], [5.87, 4.13, -13.118], [2.468, 0.733, -13.107], [4.144, 2.386, -11.927], [0.79, 5.873, -11.867], [5.829, 0.73, -11.11], [2.488, 4.142, -11.091], [4.988, 5.118, -11.099], [1.615, 1.687, -11.018], [6.762, 3.318, -11.005], [3.397, 6.734, -10.957], [6.603, 5.073, -9.168], [3.407, 1.733, -9.152], [1.681, 6.632, -9.051], [3.504, 5.109, -8.999], [6.708, 1.725, -9.017], [1.66, 3.516, -8.969], [5.035, 1.706, -7.791], [1.715, 1.667, -7.814], [5.108, 5.089, -7.739], [5.076, 0.014, -6.588], [5.072, 3.388, -6.586], [1.692, 6.748, -6.594], [1.696, 3.398, -6.577], [3.382, 3.375, -5.386], [3.382, 6.777, -5.397], [0.0, 3.363, -5.393], [0.002, 6.792, -5.395], [3.381, 5.079, -4.192], [3.386, 1.689, -4.185], [0.003, 5.078, -4.201], [-0.001, 1.694, -4.179], [5.077, 1.692, -2.992], [5.077, 5.077, -2.992], [1.692, 1.692, -2.992], [1.692, 5.077, -2.992], [5.077, 3.384, -1.795], [5.077, 6.769, -1.795], [1.692, 3.384, -1.795], [1.692, 6.769, -1.795], [0.0, 6.769, -0.598], [0.0, 3.384, -0.598], [3.384, 6.769, -0.598], [3.384, 3.384, -0.598], [0.0, 1.692, 0.598], [0.0, 5.077, 0.598], [3.384, 1.692, 0.598], [3.384, 5.077, 0.598], [1.692, 5.077, 1.795], [1.692, 1.692, 1.795], [5.077, 5.077, 1.795], [5.077, 1.692, 1.795], [1.692, 6.769, 2.992], [1.692, 3.384, 2.992], [5.077, 6.769, 2.992], [5.077, 3.384, 2.992], [3.386, 3.384, 4.199], [3.385, 6.766, 4.192], [-0.002, 3.381, 4.177], [-0.0, 6.77, 4.187], [3.389, 5.083, 5.402], [3.386, 1.684, 5.394], [0.001, 5.07, 5.367], [-0.004, 1.697, 5.381], [1.669, 5.073, 6.579], [1.681, 1.692, 6.585], [5.082, 1.688, 6.595], [5.108, 5.078, 6.592], [1.683, 6.764, 7.764], [1.686, 3.385, 7.78], [5.084, 3.386, 7.784], [5.1, -0.002, 7.797], [3.382, 3.412, 8.953], [0.001, 3.327, 8.966], [0.02, 0.025, 9.077], [3.409, 1.794, 10.161], [1.914, 6.77, 10.144], [6.729, 4.99, 10.22], [4.906, -0.028, 10.203], [0.038, 1.744, 10.382], [3.367, 4.946, 10.33], [5.13, 5.068, 12.152], [1.778, 1.684, 12.186], [3.378, 0.036, 12.214], [4.302, 2.635, 12.235], [6.733, 3.469, 12.296], [0.956, 6.022, 12.263], [5.968, 0.91, 13.024], [2.68, 4.336, 13.105], [0.962, 2.582, 14.298], [4.358, 5.984, 14.296], [3.469, 1.738, 14.3], [0.076, 5.099, 14.311], [5.218, 3.447, 14.345], [1.812, 0.107, 14.336], [2.621, 4.286, 15.251], [6.0, 0.895, 15.246], [4.314, 2.586, 16.456], [0.93, 5.978, 16.451], [3.484, 0.042, 16.46], [0.089, 3.439, 16.445], [1.776, 1.751, 16.454], [5.157, 5.144, 16.466], [2.631, 4.281, 17.553], [6.004, 0.896, 17.541], [5.158, 3.436, 18.618], [1.778, 0.051, 18.61], [0.927, 2.592, 18.614], [4.312, 5.976, 18.616], [3.475, 1.742, 18.618], [0.082, 5.131, 18.612], [2.628, 4.278, 19.677], [6.005, 0.896, 19.683], [4.305, 2.592, 20.782], [0.944, 5.976, 20.763], [3.491, 0.042, 20.776], [0.081, 3.43, 20.78], [1.76, 1.741, 20.777], [5.152, 5.144, 20.765], [2.631, 4.292, 21.992], [6.014, 0.899, 21.982]]}}], "notes_on_the_results": {"notes": ["in cell 1 the two interfaces together are rich in the semiconductor's anions, as the search could choose among a face's endings and add atoms; a real contact with fewer to draw on could have another barrier", "the search could add or remove atoms at the chemical potentials given, as if from a reservoir, and the interface energy includes what that gained; had the two crystals been their only source, with pure elements left over, the same cells would give 1.92 J/m², or less if those elements reacted in turn"]}, "run_times": ["structure search with the learned potential PET-MAD (124 atoms): 676 s on 16 vCPUs (AMD EPYC).", "r²SCAN relaxation in our DFT code (124 atoms): 193 s on 16 vCPUs (AMD EPYC).", "r²SCAN single point in our DFT code (124 atoms): 777 s on 16 vCPUs (AMD EPYC)."]}